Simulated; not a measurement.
{"formula": "Sr2AgO2F", "space_group": "R-3m", "property": "electric field gradients and quadrupole couplings", "method": {"name": "r²SCAN", "program": "dft", "known_error": "In our tests on 74 crystals, 83 quadrupole couplings of various elements lay typically 10% from the measured ones, and within 25% four times in five, though small ones can be far off."}, "notes": ["The gradients are for atoms at rest. Vzz is the tensor's principal value of largest size. A coupling is the size of eQVzz/h, for the isotope's tabulated quadrupole moment Q (Stone, IAEA, INDC(NDS)-0833, 2021).", "The remaining notes are on the crystal's structure and ground state.", "r²SCAN puts Cu's and Ag's filled d levels too high, so such a compound's gap is typically 0.8 to 1.5 eV too narrow, and can close."], "values": {"sites": {"Ag": {"Vzz_1e21_V_per_m2": -22.8, "asymmetry": 0.0}, "Sr": {"Vzz_1e21_V_per_m2": 13.7, "asymmetry": 0.0, "isotope": "87Sr", "quadrupole_coupling_size_MHz": 101, "highest_NQR_line_MHz": 16.8}, "O": {"Vzz_1e21_V_per_m2": 8.51, "asymmetry": 0.0, "Vzz_axis": "along c (towards a neighbouring Ag)", "isotope": "17O", "quadrupole_coupling_size_MHz": 5.27, "highest_NQR_line_MHz": 1.58}, "F": {"Vzz_1e21_V_per_m2": -1.72, "asymmetry": 0.0}}}, "structure": {"cell": {"a": 3.905, "c": 26.203}, "sites": [["Ag", "3a", 0, 0, 0], ["Sr", "6c", 0, 0, 0.2283], ["O", "6c", 0, 0, 0.0778], ["F", "3b", 0, 0, 0.5]], "relaxed_in": "r²SCAN", "starting_structure": "a guess, made by putting other elements into a structure that a learned potential had relaxed, and scaling its cell"}, "ground_state": {"method": "r²SCAN", "program": "dft", "energy_above_hull_meV_per_atom": 84, "magnetic_order": "none"}, "notes_on_the_results": {"notes": ["By Löwdin's projections, O's p orbital along the axis of Vzz holds 1.56 electrons, and the two across it 1.74 each on average. These counts move charge from anions to cations, so they compare only between sites with like neighbours, and to about 0.03 electron. In our tests an imbalance of under 0.2 electron followed the gradient poorly."]}, "run_times": {"this_property": ["r²SCAN single point with electric field gradients (6 atoms, 432 k-points): 10 s on 4 vCPUs (AMD EPYC).", "r²SCAN single point (6 atoms, 432 k-points): 13 s on 4 vCPUs (AMD EPYC).", "Together these used 92 vCPU-seconds."]}}